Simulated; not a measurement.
{"material": "amorphous SiO₂/largely crystalline HfO₂ with an oxide layer of 50% Pa and 50% Ta, at 3.6×10¹⁴ cations/cm²", "family": "thinner and thicker dipole layers between amorphous silica and largely crystalline hafnia", "design": {"dopant": "Ta", "codopant": "Pa", "share": 50, "cations": 4}, "added_cations_1e14_per_cm2": {"Pa": 1.81, "Ta": 1.81}, "method": "Learned potentials made this structure. NEP89 quenched the two films, and PET-MAD relaxed them, and then, with every mass set to 25 u, melted the middle of the stack at 5000 K, held it at 3200 K for 4.5 ps, cooled it to 1400 K in 9 ps and then to 100 K, and relaxed it. r²SCAN at 500 eV (PAW, Γ point, dipole correction) then relaxed it for up to 12 steps, towards 0.12 eV/Å. Atoms tagged 0 stayed where the potentials put them, and those tagged 2 moved as one body. The undoped stacks' and crystalline oxides' values were calculated beforehand in the DFT code, with the same PAW files. A threshold shift is the vacuum step of a blank, which is the same stack with a layer of HfO₂, less this stack's. The blank's layer has as many cations as this one. What HSE06 adds to the blank is taken from a blank with eight. No cell was tested for whether bonds still join the silica to the hafnia.", "check_against_measurements": "At this dose the method failed its check. With La, Al and Y, mean shifts from the blank were 0.165 V off, where predicting no shift gives 0.166, though the three came out in the measured order. From the stack with no layer, which wasn't the check's zero, they were 0.05 V off. The measured values were interpolated or scaled from other doses, and the other elements and quantities are unchecked at this one. No measured shift was compared for Pa. Measured with Ta alone, in other stacks: about +0.1 V from a cap of unknown dose (Sato et al., VLSI Symposium 2008).", "limits": "There is no silicon channel, gate metal or fixed charge, and the layer was put at the interface by hand. The potentials have no explicit long-range electrostatics. PET-MAD's energies favour large dipoles more than r²SCAN's do, so it probably exaggerates differences between layers. The slab's free faces can set its gap. The melt's height is fixed by an assumed volume for each oxide, which the added thickness mostly repeats.", "note": "This is one small glass. Its step scatters from glass to glass by 0.6 to 1.2 V, depending on the layer, so only the mean of many is a prediction. A state's shares are as the DFT code divides it among the atoms, and another division would give other shares.", "zero_of_the_shifts": "The blank only adds HfO₂ to HfO₂, which should shift nothing, yet its vacuum step lies 0.21 ± 0.05 V from that of the stack with no layer, for an unknown cause. So the zero of these shifts is unsure by about that much, and those from the blank were mostly more negative than the measured ones.", "threshold_shift_of_all_cells_V": {"mean": -0.216, "standard_error": 0.064, "cells": 125, "mean_from_the_stack_with_no_layer": -0.003}, "r2SCAN": {"vacuum_step_hafnia_less_silica_eV": -0.829, "slab_gap_eV": 2.203, "highest_filled_state_shares": {"Si": 0.0, "O": 0.96, "Hf": 0.04, "Pa": 0.0, "Ta": 0.0}, "lowest_empty_state_shares": {"Si": 0.0, "O": 0.08, "Hf": 0.0, "Pa": 0.91, "Ta": 0.0}, "threshold_shift_V": 0.163, "largest_force_left_eV_per_angstrom": 1.334, "dopants": {"Pa": {"effective_coordination_number": 4.86, "oxygen_bond_angstrom": 2.149, "share_of_its_oxygens_on_Si": 0.6, "share_of_its_oxygens_on_Hf": 0.4}, "Ta": {"effective_coordination_number": 5.2, "oxygen_bond_angstrom": 1.953, "share_of_its_oxygens_on_Si": 0.1, "share_of_its_oxygens_on_Hf": 0.6}}, "Si_O_Si_bridges": 40, "oxygens_on_one_Si": 16, "O_O_bonds": 0}, "structure_from_the_learned_potentials": {"cell_angstrom": [10.5, 10.5, 28.0], "elements": "Si O Si O O O O O O Si O O Si O O O Si O O O Si O O O Si O O O O O Si O Si Si Si Si Si Si O O O O O Si Si O O O Si O O Si O Si Si O O Si O Si O O O O Si O O O O O Si O O O O Hf O O O O Hf O O Hf O Hf Hf O O O O O Hf O Hf O Hf O Hf Hf Hf O Hf O Hf O Hf O Hf O O Hf O O Hf O Hf O O O O O O Hf Hf Hf Hf O O O O Hf O O O O O O O O O Hf O O O Pa O O O Ta O O Ta O O Pa O O", "tags": "11010110011110111000000011111010111100011100100100101001100110111001000112222112122212121111211211121212221122211211221112111221122222221111221211111111111111", "positions_angstrom": [[8.981, 5.383, 11.648], [0.522, 1.265, 19.296], [9.562, 9.841, 6.38], [5.273, 1.25, 12.128], [8.583, 8.67, 5.771], [9.612, 4.408, 10.52], [10.409, 2.135, 11.741], [3.155, 3.699, 7.935], [9.185, 4.072, 5.675], [3.578, 4.63, 11.151], [4.091, 0.658, 9.697], [9.635, 0.969, 14.089], [6.413, 8.178, 9.349], [2.905, 9.26, 7.667], [2.746, 9.08, 10.459], [6.177, 2.591, 10.16], [3.614, 9.623, 9.167], [1.441, 1.63, 7.37], [7.373, 2.01, 5.854], [2.531, 6.176, 7.385], [7.741, 3.559, 6.306], [5.068, 5.57, 7.664], [2.299, 7.861, 5.444], [6.284, 1.317, 8.126], [9.445, 1.091, 12.496], [1.015, 2.853, 9.575], [7.225, 9.224, 10.279], [3.809, 3.051, 10.871], [1.97, 1.006, 15.017], [8.574, 0.166, 7.396], [2.106, 9.919, 14.698], [7.752, 3.458, 7.961], [2.755, 8.745, 12.075], [7.296, 2.334, 9.033], [4.812, 1.812, 10.644], [1.256, 1.95, 16.132], [7.122, 0.737, 6.869], [2.515, 6.272, 5.767], [0.587, 4.054, 7.39], [9.548, 10.067, 11.949], [9.74, 5.096, 13.052], [3.479, 5.505, 9.787], [2.121, 0.061, 5.466], [1.067, 1.28, 5.801], [6.204, 6.14, 11.662], [4.037, 5.784, 5.29], [10.129, 0.573, 5.467], [6.926, 9.999, 13.116], [3.575, 5.255, 8.219], [0.416, 9.106, 6.891], [4.808, 5.369, 11.958], [7.108, 8.424, 6.47], [7.391, 5.046, 11.771], [5.492, 5.781, 6.104], [1.964, 9.177, 6.341], [4.968, 8.763, 8.986], [2.118, 9.88, 13.068], [1.657, 3.068, 8.107], [7.347, 8.009, 8.03], [10.067, 2.862, 10.323], [6.227, 6.79, 10.17], [6.373, 9.893, 6.311], [4.313, 8.687, 12.6], [1.935, 7.401, 12.454], [6.644, 1.139, 12.992], [0.985, 2.749, 5.092], [1.237, 5.369, 5.219], [8.788, 2.034, 9.672], [6.233, 7.219, 5.838], [6.572, 4.59, 5.778], [0.334, 4.105, 5.789], [5.078, 6.826, 14.623], [5.842, 8.996, 17.201], [2.308, 8.227, 21.087], [0.545, 3.294, 22.902], [4.057, 7.113, 21.374], [5.802, 5.707, 20.888], [0.019, 1.109, 16.793], [4.048, 1.638, 19.301], [7.561, 0.487, 22.839], [5.93, 0.162, 18.751], [4.053, 3.298, 22.901], [0.551, 0.485, 22.845], [4.051, 1.862, 21.376], [0.887, 7.094, 19.084], [0.557, 7.11, 21.381], [5.718, 5.541, 18.828], [7.549, 3.296, 22.898], [5.425, 3.738, 15.478], [9.283, 6.696, 17.152], [0.573, 6.222, 15.485], [5.51, 1.428, 17.16], [9.299, 4.446, 22.475], [6.177, 3.8, 17.859], [4.24, 2.962, 17.82], [2.295, 0.45, 20.891], [9.171, 0.606, 18.674], [2.513, 6.887, 17.058], [10.087, 4.782, 16.581], [2.299, 4.445, 22.476], [2.343, 0.452, 18.815], [5.801, 2.978, 21.081], [9.398, 10.254, 15.6], [4.049, 5.737, 22.842], [0.547, 1.86, 21.374], [4.063, 8.546, 22.902], [7.815, 8.128, 17.557], [7.94, 1.71, 12.248], [5.802, 4.447, 22.47], [7.556, 8.546, 22.9], [5.807, 8.23, 21.079], [3.932, 8.275, 17.605], [2.006, 9.328, 17.73], [9.3, 5.706, 20.895], [0.638, 7.779, 17.185], [2.436, 1.935, 17.323], [9.31, 9.698, 22.471], [9.31, 8.228, 21.087], [7.232, 6.859, 19.048], [3.983, 4.367, 19.246], [5.221, 6.393, 17.041], [0.562, 8.543, 22.908], [7.662, 9.615, 18.953], [8.211, 8.652, 11.813], [2.293, 5.571, 18.72], [7.552, 1.862, 21.369], [5.81, 9.695, 22.471], [9.64, 9.28, 17.561], [2.133, 4.672, 11.857], [5.804, 0.453, 20.888], [7.548, 5.739, 22.848], [7.557, 7.113, 21.375], [4.053, 0.487, 22.844], [2.298, 2.974, 21.09], [9.305, 0.453, 20.884], [2.293, 5.702, 20.892], [4.065, 6.966, 19.218], [9.165, 6.978, 11.347], [3.121, 5.132, 14.281], [0.685, 4.531, 18.146], [0.551, 5.735, 22.852], [2.308, 9.696, 22.476], [7.537, 1.632, 19.24], [9.299, 2.98, 21.082], [8.378, 3.708, 16.264], [1.255, 5.635, 13.504], [6.697, 7.39, 12.654], [4.126, 9.722, 18.983], [7.916, 8.832, 15.495], [6.943, 2.515, 16.25], [0.783, 3.391, 15.577], [3.215, 4.481, 16.908], [4.393, 5.252, 15.631], [8.056, 0.966, 16.738], [3.52, 9.27, 15.328], [5.573, 8.697, 14.29], [0.734, 9.165, 15.304], [6.617, 1.7, 14.513]]}, "structure_after_r2SCAN": {"cell_angstrom": [10.5, 10.5, 28.0], "elements": "Si O Si O O O O O O Si O O Si O O O Si O O O Si O O O Si O O O O O Si O Si Si Si Si Si Si O O O O O Si Si O O O Si O O Si O Si Si O O Si O Si O O O O Si O O O O O Si O O O O Hf O O O O Hf O O Hf O Hf Hf O O O O O Hf O Hf O Hf O Hf Hf Hf O Hf O Hf O Hf O Hf O O Hf O O Hf O Hf O O O O O O Hf Hf Hf Hf O O O O Hf O O O O O O O O O Hf O O O Pa O O O Ta O O Ta O O Pa O O", "tags": "11010110011110111000000011111010111100011100100100101001100110111001000112222112122212121111211211121212221122211211221112111221122222221111221211111111111111", "positions_angstrom": [[9.164, 5.456, 11.577], [0.028, 1.376, 19.188], [9.562, 9.841, 6.38], [5.142, 1.108, 12.009], [8.583, 8.67, 5.771], [9.676, 4.482, 10.372], [10.288, 2.233, 11.732], [3.155, 3.699, 7.935], [9.185, 4.072, 5.675], [3.669, 4.585, 11.166], [4.061, 0.626, 9.591], [9.432, 1.092, 14.02], [6.396, 8.125, 9.328], [2.905, 9.26, 7.667], [2.742, 9.07, 10.5], [6.11, 2.602, 10.124], [3.597, 9.572, 9.168], [1.441, 1.63, 7.37], [7.373, 2.01, 5.854], [2.531, 6.176, 7.385], [7.741, 3.559, 6.306], [5.068, 5.57, 7.664], [2.299, 7.861, 5.444], [6.284, 1.317, 8.126], [9.293, 1.172, 12.424], [1.011, 2.83, 9.572], [7.155, 9.235, 10.23], [3.746, 3.009, 10.822], [1.71, 1.011, 14.953], [8.574, 0.166, 7.396], [1.782, 9.909, 14.661], [7.752, 3.458, 7.961], [2.647, 8.694, 12.104], [7.266, 2.346, 9.036], [4.751, 1.777, 10.56], [0.874, 2.01, 15.956], [7.122, 0.737, 6.869], [2.515, 6.272, 5.767], [0.587, 4.054, 7.39], [9.471, 10.157, 11.875], [10.041, 5.147, 12.906], [3.486, 5.459, 9.805], [2.121, 0.061, 5.466], [1.067, 1.28, 5.801], [6.359, 6.052, 11.572], [4.037, 5.784, 5.29], [10.129, 0.573, 5.467], [6.845, 9.873, 12.983], [3.575, 5.255, 8.219], [0.416, 9.106, 6.891], [4.988, 5.247, 11.87], [7.108, 8.424, 6.47], [7.601, 5.047, 11.812], [5.492, 5.781, 6.104], [1.964, 9.177, 6.341], [4.905, 8.629, 9.024], [1.985, 9.86, 13.04], [1.657, 3.068, 8.107], [7.347, 8.009, 8.03], [10.044, 2.912, 10.276], [6.377, 6.67, 10.067], [6.373, 9.893, 6.311], [4.183, 8.561, 12.711], [1.77, 7.369, 12.441], [6.494, 0.992, 12.89], [0.985, 2.749, 5.092], [1.237, 5.369, 5.219], [8.755, 2.061, 9.676], [6.233, 7.219, 5.838], [6.572, 4.59, 5.778], [0.334, 4.105, 5.789], [6.062, 6.601, 14.843], [5.462, 9.046, 16.942], [1.797, 8.33, 20.987], [0.034, 3.396, 22.802], [3.546, 7.216, 21.274], [5.292, 5.81, 20.788], [-0.366, 1.212, 16.632], [3.572, 1.77, 19.174], [7.05, 0.59, 22.739], [5.469, 0.318, 18.623], [3.542, 3.4, 22.801], [0.041, 0.588, 22.745], [3.54, 1.965, 21.276], [0.289, 7.22, 19.035], [0.046, 7.213, 21.281], [5.124, 5.759, 18.695], [7.038, 3.399, 22.798], [5.66, 3.826, 14.801], [8.863, 6.762, 16.997], [0.234, 6.306, 15.35], [5.133, 1.666, 17.025], [8.788, 4.549, 22.376], [5.545, 4.171, 17.316], [3.696, 3.076, 17.581], [1.784, 0.553, 20.791], [8.684, 0.705, 18.579], [1.966, 6.962, 17.062], [9.705, 4.875, 16.38], [1.788, 4.548, 22.376], [1.866, 0.567, 18.721], [5.29, 3.081, 20.981], [9.034, 10.416, 15.506], [3.539, 5.84, 22.742], [0.036, 1.963, 21.274], [3.552, 8.648, 22.802], [7.366, 8.228, 17.466], [7.753, 1.689, 12.184], [5.291, 4.55, 22.37], [7.046, 8.649, 22.8], [5.297, 8.333, 20.979], [3.44, 8.426, 17.358], [1.495, 9.425, 17.685], [8.789, 5.809, 20.795], [0.16, 7.892, 17.072], [1.957, 2.046, 17.234], [8.799, 9.801, 22.371], [8.8, 8.331, 20.987], [6.722, 6.954, 18.894], [3.398, 4.524, 18.873], [4.568, 6.591, 16.913], [0.051, 8.646, 22.808], [7.161, 9.722, 18.853], [8.186, 8.691, 11.727], [1.736, 5.81, 18.69], [7.041, 1.965, 21.27], [5.299, 9.798, 22.371], [9.182, 9.387, 17.469], [2.381, 4.67, 12.112], [5.294, 0.556, 20.788], [7.037, 5.842, 22.748], [7.046, 7.216, 21.275], [3.543, 0.59, 22.744], [1.787, 3.077, 20.99], [8.795, 0.556, 20.784], [1.782, 5.805, 20.792], [3.568, 7.115, 19.154], [9.161, 7.055, 11.281], [3.392, 6.077, 14.282], [0.346, 4.62, 17.91], [0.04, 5.838, 22.752], [1.798, 9.799, 22.376], [7.044, 1.768, 19.127], [8.788, 3.083, 20.982], [8.069, 3.664, 16.27], [1.403, 5.645, 13.696], [6.672, 7.392, 12.504], [3.697, 9.868, 18.715], [7.61, 8.9, 15.364], [6.561, 2.568, 16.024], [0.448, 3.456, 15.359], [3.15, 4.245, 16.055], [4.623, 5.289, 15.443], [7.672, 0.985, 16.685], [3.076, 9.167, 15.382], [5.609, 8.51, 14.256], [0.338, 9.222, 15.198], [6.352, 1.388, 14.456]]}, "run_times": ["melt and quench of 2 cells with the learned potential PET-MAD, 64 runs (158 atoms): 1,996 to 6,061 s each on 4 vCPUs (AMD EPYC, Intel Xeon).", "r²SCAN relaxation, 128 runs (158 atoms): 222 to 3,724 s each on 16 vCPUs (AMD EPYC, Intel Xeon).", "HSE06 single point, 4 runs (158 atoms): 370 to 707 s each on 16 vCPUs (AMD EPYC, Intel Xeon)."]}